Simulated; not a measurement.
{"formula": "Hf3ZrO8", "space_group": "P-1", "property": "point defect", "of": {"defect": "Nb on Zr's site"}, "method": {"name": "r²SCAN supercell at one k-point, searched from several starting structures in PBEsol, relaxed in VASP, given its energies by single points in our DFT code, corrected for its size, and set against HSE06's band edges", "program": "VASP 6.6.1 for the supercells' structures, with our DFT code for their energies, our DFT code for the band edges and the permittivity, and pydefect 0.10.1 for the correction", "known_error": "Twenty donors' levels were 0.15 eV from measured ones on average, but the seven deeper than 0.1 eV were 0.4 off and the worst 1.4; formation energies were 0.5 eV off for Schottky and Frenkel pairs, nearly all in halides, and a like calculation of neutral oxygen vacancies was 0.8 eV off. All those tests but the oxygen vacancies' had VASP's energies for the supercells, and not our DFT code's. The cells weren't relaxed again in our DFT code, which would usually change the energies only slightly. A capture's relaxation and emission peak are more sensitive to that."}, "notes": ["Charges from +1 to −1 were calculated, in a supercell of 96 atoms whose images lie 10.6 Å apart. There, at one mean-value k-point, away from Γ, VASP relaxed nine defect structures with PBEsol, and then, with r²SCAN, the best at each charge that the defect held. A relaxation stops, often at its first step in the second functional, once it is predicted to gain under 4 meV more in the first or 8 meV in the second, and that gain is counted. One that runs out of steps may have up to 50 meV left. The size correction (after Kumagai and Oba) uses a static permittivity of 15 to 21 by axis.", "Where Nb has a partly filled d or f shell, its levels are less sure, since r²SCAN misplaces such a shell.", "Each charge's spin was chosen in PBEsol, at a k-point that splits degenerate levels, so a higher one may be the true one. Only the nearest neighbours are listed, so longer bonds may be left out. HSE06 often makes so wide a gap too narrow, by a few tenths of an eV or, in the widest, by over 2 eV, so levels may lie further from one edge or both than is given, and one just inside the true gap may be missed. The edges' error also passes into the formation energies of charged states, and of those with a shallow or localised carrier.", "The remaining notes are on the crystal's structure and ground state.", "The gap in r²SCAN is typically 20 to 30% too narrow, by our tests."], "values": {"host_band_gap_eV": 5.51, "stable_charges": [1, 0, -1], "transition_levels": [{"charges": "+1/0", "above_valence_band_eV": 3.85, "below_conduction_band_eV": 1.66}, {"charges": "0/-1", "above_valence_band_eV": 4.45, "below_conduction_band_eV": 1.06}], "formation_energy_with_fermi_level_at_valence_band_top_eV": {"+1": -3.41, "0": 0.44, "-1": 4.89}, "formation_energy_with_fermi_level_in_mid_gap_eV": -0.66, "growth_for_these_energies": {"favours_the_defect": "most", "chemical_potentials_from_elements_at_0_K_eV": {"Nb": -1.34, "Zr": -4.18}, "in_equilibrium_with": ["solid HfO₂ from the Materials Project", "solid NbO₂ from the Materials Project"]}, "unpaired_electrons": {"+1": 0, "0": 1, "-1": 2}, "capture_of_a_carrier": {"charge_before": 0, "captures": "hole", "zero_phonon_line_eV": 3.85, "relaxation_energy_eV": null, "mean_phonon_energy_meV": null, "huang_rhys_factor": null, "classical_barrier_to_nonradiative_capture_eV": null, "emission_peak_if_radiative_eV": null, "emission_width_at_300_K_eV": null}}, "structure": {"cell": {"a": 5.124, "b": 5.304, "c": 10.385, "alpha": 89.94, "beta": 89.92, "gamma": 80.54}, "sites": [["Hf", "2i", 0.2232, 0.2082, 0.4791], ["Hf", "2i", 0.2236, 0.2084, 0.9794], ["Hf", "2i", 0.2244, 0.7089, 0.7712], ["Zr", "2i", 0.224, 0.7088, 0.2711], ["O", "2i", 0.0497, 0.9791, 0.1281], ["O", "2i", 0.0504, 0.4769, 0.1206], ["O", "2i", 0.0526, 0.9777, 0.6284], ["O", "2i", 0.0536, 0.4797, 0.6207], ["O", "2i", 0.4289, 0.3458, 0.8335], ["O", "2i", 0.4303, 0.342, 0.3333], ["O", "2i", 0.4306, 0.844, 0.4175], ["O", "2i", 0.4314, 0.8451, 0.9164]], "relaxed_in": "r²SCAN", "starting_structure": "an ordered model of a disordered alloy, made by putting other elements into a structure from the Materials Project or the Crystallography Open Database and relaxing it with the learned potential PET-OMat"}, "ground_state": {"method": "r²SCAN", "program": "our DFT code", "energy_above_hull_meV_per_atom": 0, "magnetic_order": "none"}, "notes_on_the_results": {"notes": ["Aligned by the mean electrostatic potential, HSE06's valence-band top lies 0.69 eV below r²SCAN's, and its conduction-band bottom 0.42 eV above r²SCAN's, whose gap is 4.40 eV with the supercell's settings. These values leave out spin–orbit coupling, which hardly changes the ground state's gap. Unless it is said below, a deep level stays put while those edges move, so its depth changes by that edge's shift.", "The formation energies and levels are from single points in our DFT code with r²SCAN, at the same k-point, on the structures that VASP relaxed: the perfect cell's and the defect's at charges of +1, 0 and −1. The elements' energies are our DFT code's too, as the chemical potentials are. The structures, the spins, the orbitals that decide which states count and the relaxation that follows a capture are VASP's. So are r²SCAN's own gap and band edges above, and the energy by which the perfect crystal traps a carrier, which therefore compares only roughly with the energies here.", "At a charge of +1, it has 7 O at 1.95 to 2.25 Å, where Zr had 7 O at 2.05 to 2.26 Å. At a charge of 0, with one unpaired electron and 89% of the atoms' spin on one Nb, it has 7 O at 2.02 to 2.26 Å, where Zr had 7 O at 2.05 to 2.26 Å. At a charge of −1, with two unpaired electrons and 87% of the atoms' spin on one Nb, it has 7 O at 2.13 to 2.29 Å, where Zr had 7 O at 2.05 to 2.26 Å.", "At a charge of 0 the defect can capture a hole from the valence-band top, which frees 3.85 eV. The energy that the atoms then give to phonons is too sensitive to the small forces that were left on the initial structure, so it isn't given, and nor is what follows from it. Any error in HSE06's gap passes into these energies. The hole is taken from its band's edge, though by this method it first traps itself in this crystal, by 0.39 eV, which would lower the zero-phonon line by as much.", "O₂ is taken as no richer than at 1000 K and 1 bar, and all else is at 0 K. With the Fermi level less than 3.41 eV above the valence-band top, or less than 0.62 eV below the conduction-band bottom, its energy is below zero, so it would form until it had pushed the Fermi level back."]}, "run_times": {"this_property": ["Our DFT code, r²SCAN single point, 5 runs: from 18 s (24 atoms, 40 k-points) to 2.3 min (96 atoms, 1 k-point, spin-polarised) on 4 vCPUs, summing to 6.2 min.", "Our DFT code, HSE06 single point with band energies (24 atoms, 18 k-points, bands at 2 k-points): 1.8 min on 16 vCPUs (AMD EPYC).", "Our DFT code, r²SCAN single point with band energies (24 atoms, 72 k-points, bands at 4 k-points): 12 s on 16 vCPUs (AMD EPYC).", "Our DFT code, r²SCAN DFPT Γ-point phonons, permittivity and Born charges with their ground state (24 atoms, 40 k-points, further k-points of its own for the field's response): 94 s on 16 vCPUs (AMD EPYC).", "pydefect, finite-size charge corrections, 11 runs: 2 to 4 s each on 4 vCPUs (AMD EPYC), summing to 26 s.", "Its runs, timed or not, include those on the perfect crystal, and any on an element, but not those behind its hull of competing phases."]}}